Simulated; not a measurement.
{"step": "Ru(dmbd)(CO)3* + O* → Ru(CH3C(CH)C(CH2)CH3)(CO)3* + OH*", "abbreviations": {"dmbd": "2,3-dimethylbutadiene, C6H10"}, "face": "Ru(10-11)", "about": "Part of a network of reactions for the thermal atomic layer deposition of Ru on itself. The slab was cut from the crystal at rev-vdW-DF2's lattice (a = 2.711, c = 4.276 Å), and is 6.5 Å thick, with its lowest 50% of atoms held. In rev-vdW-DF2 its surface energy is 10% above that of the lowest face that was tried, (0001). In rev-vdW-DF2's tests of this slab with Cl, CO and an adatom, a finer k-mesh than the energies' moved an energy of adsorption by up to 0.02 eV (1.0%), a wider cell (where the site was the same) by 0.008 eV (0.4%), and more held layers by 0.09 eV (4.8%), where the percentages are of those energies' mean size.", "method": "Plane-wave PAW DFT in our DFT code. rev-vdW-DF2 made the structures and vibrations, from starts that learned potentials proposed, and r²SCAN+rVV10, optB88-vdW and RPBE are single points on those structures. optB88-vdW is close kin to rev-vdW-DF2, so their agreement shows little, and RPBE has no dispersion, so it binds large fragments too weakly. A star marks what is adsorbed. Each fragment is alone in its cell on a clean face, where a film that grows is crowded and rough. Energies are electronic, with no zero-point energy unless they say so. The slab is Ru96, with its lowest 48 atoms held, in a cell of 1.59 nm² by 25 Å, with a dipole correction. Its k-mesh is 2×2 shifted for structures and 2×2 shifted for energies, which are extrapolated from a Gaussian smearing of 0.2 eV. Each energy had a search for lower electronic states. rev-vdW-DF2's also tested for a magnet, and the other methods have spin only where it found one. Wavenumbers are with the slab held still, so by the reduced mass the stretch of a bond to one of its atoms is too low, by up to about half where that atom is much the lighter. Reactants and products are each at their lowest found, and apart, from runs that aren't among those timed here. For a metal complex that any cycle doses, a whole silane, H2, O2, O3 and N2O, that is only among the forms in which it lands from the gas. Atoms count as bonded within 1.22 times the sum of their covalent radii plus 0.1 Å, and hollows of different stacking aren't told apart.", "search": "The learned potential PET-MAD began 18 scans and 40 guesses with the bonds half made, and refined the lowest, which it also tried at 24 other places. Another learned potential climbed from 32 copies of the lowest tops. DFT tried 3 of the lowest paths, and a lower one may exist. Moves between sites and conformers are taken to be faster than the step. One calculator jumped between all these structures, which is the likely cause of any warning on its trajectory's energy.", "known_errors": ["Against 15 barriers of small molecules on Ru, Rh, Ir and NiAl, derived from measurements (three are those of functionals that match molecular beams, one of them RPBE), the mean absolute error was 0.41 eV (46% of the mean size) in rev-vdW-DF2, 0.50 (55%) in r²SCAN+rVV10, 0.35 (39%) in optB88-vdW and 0.16 (18%) in RPBE. On average rev-vdW-DF2 put the 7 from the gas 0.56 eV (77%) too low, the 5 splittings on the surface 0.29 eV (31%) too low and the 3 recombinations 0.28 eV (22%) too high. In rev-vdW-DF2, 29 differences between them of over 0.2 eV (0.87 on average) were 58% off, and 86% had the right sign. So rev-vdW-DF2 missed our pass mark (0.2 eV and 25%, with differences under 50% off and 85% right in sign). RPBE met it. Trends between faces are barely tested. No measured case had a halogen, a precursor or a large ligand, or was on Mo or a silicide.", "In all 26 whole reactions that were checked against tabulated enthalpies (of metal halides, carbonyls and RuO₄), all four methods put the way from the gaseous precursor to the film too far uphill, by a mean 1.6 to 1.9 eV a molecule (47% to 57% of the mean size). Their spread doesn't show this error, and how it's shared among the steps is unknown.", "A random 162 steps were searched again on PET-MAD alone, about three times as hard and from another seed. In rev-vdW-DF2 its top was over 0.1 eV lower (about 14% of a typical barrier) in 24, and that much higher in 11. Only 10 of the lower ones were converged saddles that lead to the products, and those were at most 0.5 eV lower.", "As a test of the program alone, VASP made r²SCAN+rVV10 single points on the same structures for 1099 steps of smaller fragments without spin. Its barriers differed from our DFT code's by a mean 0.004 eV (0.6% of their mean size), and by at most 0.03."], "outcome": "The top is a saddle that was converged on DFT's forces, with a negative curvature along its mode. DFT relaxations from its two sides gave the structures before and after it. Those could stop at 0.05 eV/Å, so either may be a shelf and no true minimum.", "top_above_the_reactants_eV": {"rev-vdW-DF2": 1.61, "r²SCAN+rVV10": 1.69, "optB88-vdW": 1.62, "RPBE": 1.6, "range": "0.09 eV, 6% of their mean size (0.08 eV without RPBE)"}, "reaction_energy_eV": {"rev-vdW-DF2": 0.06, "r²SCAN+rVV10": 0.1, "optB88-vdW": 0.07, "RPBE": 0.07, "range": "0.04 eV, of values near zero (0.04 eV without RPBE)", "signs": "agree"}, "rates": {"about": "By transition-state theory, at kT/h over the highest in free energy of the top and the two sides, with no tunnelling, diffusion or count of equivalent paths. Where two fragments meet, a constant is per site, and is to be multiplied by both coverages. The adsorbate's atoms vibrate harmonically on a rigid slab, with imaginary modes and those under 50 cm⁻¹ raised to that, which understates the entropy of what is loosely bound.", "°C": [200, 300, 400], "forward": {"rev-vdW-DF2_zero_point_change_to_the_top_eV": -0.16, "rev-vdW-DF2_prefactor_over_the_top_at_300_°C_per_s": "2.3e+13", "log10_rate_constant_per_s": {"rev-vdW-DF2": [-2.1, 0.7, 2.6], "r²SCAN+rVV10": [-3.0, -0.1, 2.0], "optB88-vdW": [-2.2, 0.6, 2.6], "RPBE": [-2.1, 0.7, 2.7], "range": [0.9, 0.8, 0.7], "range_without_RPBE": [0.9, 0.8, 0.6]}}, "backward": {"rev-vdW-DF2_zero_point_change_to_the_top_eV": -0.08, "rev-vdW-DF2_prefactor_over_the_top_at_300_°C_per_s": "1.1e+12", "log10_rate_constant_per_s": {"rev-vdW-DF2": [-3.6, -0.9, 1.0], "r²SCAN+rVV10": [-4.1, -1.3, 0.6], "optB88-vdW": [-3.6, -0.9, 1.0], "RPBE": [-3.4, -0.7, 1.1], "range": [0.7, 0.6, 0.5], "range_without_RPBE": [0.5, 0.4, 0.4]}}}, "in_rev-vdW-DF2": {"apart": {"Ru(dmbd)(CO)3*": "Ru to 4 Ru; C to 2 Ru (×2); H to 1 Ru (×2); C to 1 Ru (×2); O to 2 Ru", "O*": "O to 3 Ru", "Ru(CH3C(CH)C(CH2)CH3)(CO)3*": "Ru to 4 Ru; C to 2 Ru (×2); H to 1 Ru; C to 1 Ru (×4); O to 2 Ru", "OH*": "O to 3 Ru"}, "along_the_path": {"before": {"eV_against_the_top_on_the_structures_mesh": -1.22, "parting_C11–H12_Å": 1.11, "forming_H12–O24_Å": 2.46, "bonded": "Ru to 4 Ru; C to 1 Ru (×3); H to 1 Ru; C to 2 Ru; O to 2 Ru; O to 3 Ru"}, "top": {"eV_against_the_top_on_the_structures_mesh": 0.0, "parting_C11–H12_Å": 1.48, "forming_H12–O24_Å": 1.3, "bonded": "Ru to 4 Ru; C to 1 Ru (×2); C to 3 Ru; H to 1 Ru (×2); C to 2 Ru; O to 2 Ru (×2)"}, "after": {"eV_against_the_top_on_the_structures_mesh": -1.3, "parting_C11–H12_Å": 4.83, "forming_H12–O24_Å": 0.98, "bonded": "Ru to 4 Ru; C to 1 Ru (×2); C to 3 Ru; H to 1 Ru; C to 2 Ru; O to 2 Ru (×2)"}}, "at_the_top": {"bonds_to_the_slab_Å": {"Ru1–Ru(s)": [2.71, 2.74, 2.82, 2.85], "C10–Ru(s)": [2.32], "C11–Ru(s)": [2.17, 2.21, 2.53], "H12–Ru(s)": [1.96], "H15–Ru(s)": [1.99], "C18–Ru(s)": [1.98], "C22–Ru(s)": [2.02, 2.05], "O23–Ru(s)": [2.22, 2.28], "O24–Ru(s)": [2.0, 2.23]}, "own_bonds_Å": {"Ru1–C2": 2.18, "Ru1–C5": 2.26, "C2–C5": 1.43, "C5–C6": 1.51, "C5–C10": 1.47, "C10–C11": 1.46, "C10–C14": 1.51, "Ru1–C18": 2.18, "C18–O19": 1.19, "Ru1–C20": 1.88, "C20–O21": 1.16, "Ru1–C22": 2.08, "C22–O23": 1.31}, "bader_charge_e": -1.85, "bader_charges_e": {"Ru1": 0.57, "C2": -0.12, "C5": -0.07, "C6": 0.04, "C10": -0.07, "C11": -0.44, "C14": -0.02, "C18": 0.69, "O19": -1.12, "C20": 0.93, "O21": -1.11, "C22": 0.27, "O23": -1.04, "O24": -0.93}, "work_function_eV": {"clean": 5.2, "with_it": 4.86}, "d_band_centre_of_the_bonded_atoms_when_clean_eV": -1.38, "largest_move_of_a_slab_atom_Å": 0.13, "wavenumbers_cm-1": "1591i 44 59 67 82 102 117 130 141 146 173 194 201 225 232 239 253 266 286 312 341 367 383 394 402 411 421 440 455 461 466 475 480 511 542 570 578 707 743 777 868 910 932 978 988 1005 1024 1084 1140 1157 1187 1267 1308 1320 1341 1369 1375 1432 1448 1459 1490 1710 1966 2564 2726 2910 2923 3004 3010 3015 3040 3097", "structure_Å": "Ru1 0.00 0.00 1.92; C2 -1.53 0.92 3.17; H3 -2.40 1.20 2.55; H4 -1.79 0.33 4.04; C5 -0.39 1.78 3.26; C6 0.40 1.79 4.55; H7 1.49 1.84 4.39; H8 0.11 2.66 5.16; H9 0.19 0.89 5.13; C10 -0.20 2.90 2.32; C11 -1.30 3.46 1.53; H12 -1.40 4.93 1.64; H13 -2.32 3.15 1.86; C14 1.01 3.77 2.58; H15 1.06 4.66 1.88; H16 0.91 4.29 3.55; H17 1.95 3.21 2.60; C18 2.13 0.44 1.81; O19 2.94 0.61 2.66; C20 0.51 -1.15 3.31; O21 0.81 -1.89 4.15; C22 -1.31 -1.45 1.21; O23 -2.10 -2.44 1.56; O24 -1.57 6.16 1.28; Ru(s) 1.86 0.45 -0.15; Ru(s) 0.10 -1.67 -0.25; Ru(s) -0.19 2.19 0.11; Ru(s) -1.95 0.07 0.03; Ru(s) -1.04 4.65 -0.26; Ru(s) -2.80 2.54 -0.28; Ru(s) 1.61 4.26 0.01; Ru(s) -1.64 -3.71 -0.27; Ru(s) -3.70 -2.01 0.09; Ru(s) -3.15 6.26 0.06"}}, "notes": ["Whatever has over nine atoms other than H is in a wider cell than the rest. Each energy is taken against its own cell's clean slab."], "run_times": ["a search for a fragment's poses with the learned potential PET-MAD (119 atoms): 2,431 s on 16 vCPUs (AMD EPYC).", "a search for a step's saddles with the learned potential PET-MAD (120 atoms): 2,008 s on 16 vCPUs (Intel Xeon).", "rev-vdW-DF2 search for a saddle and its ends in our DFT code, with the learned potential PET-MAD choosing the steps, 2 runs (120 atoms): 1,335 to 1,918 s each on 16 vCPUs (AMD EPYC).", "rev-vdW-DF2 relaxation of a slab in our DFT code (96 atoms): 107 s on 16 vCPUs (Intel Xeon).", "rev-vdW-DF2 single point on a slab in our DFT code, with a search for lower electronic states, 3 runs (96 to 120 atoms): 45 to 566 s each on 16 vCPUs (AMD EPYC, Intel Xeon).", "r²SCAN+rVV10 single point on a slab in our DFT code, with a search for lower electronic states, 2 runs (96 to 120 atoms): 422 to 1,726 s each on 16 vCPUs (Intel Xeon).", "optB88-vdW single point on a slab in our DFT code, with a search for lower electronic states, 2 runs (96 to 120 atoms): 58 to 91 s each on 16 vCPUs (AMD EPYC).", "RPBE single point on a slab in our DFT code, with a search for lower electronic states, 2 runs (96 to 120 atoms): 39 to 163 s each on 16 vCPUs (AMD EPYC, Intel Xeon).", "searches for saddles and their ends with a learned potential, and not DFT (120 atoms): 26 s on one shared H100.", "rev-vdW-DF2 force constants of an adsorbate by finite differences in our DFT code, 4 runs (120 atoms): 1,294 to 5,481 s each on 16 vCPUs (Intel Xeon)."]}